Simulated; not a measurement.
{"formula": "Fe5Pt6Zn", "space_group": "C2/m", "property": "plasma frequency and Fermi velocity", "method": {"name": "r²SCAN", "program": "The DFT code and BoltzTraP2 26.3.1", "known_error": "In our tests on 28 metals, its plasma frequencies missed the measured ones by 13% in the median and were mostly too high, most of all in the magnets Fe and FeSn, at 1.7 and 2.6 times the measured."}, "notes": ["The sums over the Fermi surface are at 300 K, without spin–orbit coupling. The plasma frequency is Drude's, unscreened. All electrons are taken to have one mean free path λ, which isn't calculated. Correlations that make electrons heavier are left out.", "These are the figures of the magnetic order that is given, and can change much with that order.", "The remaining notes are on the crystal's structure and ground state.", "r²SCAN puts the magnetic metals Cr, Fe and Co too low in energy beside many of their compounds, so one that has been made can seem unstable, most of all where that element is among its competing phases.", "r²SCAN can give a metal moments that are too large, or that the real one lacks, and can choose the wrong order."], "caution": "Some of these results are doubtful; see the notes after them.", "structure": {"cell": {"a": 13.252, "b": 5.553, "c": 4.573, "beta": 93.72}, "sites": [["Fe", "2a", 0, 0, 0], ["Fe", "4i", 0.1718, 0, 0.652], ["Fe", "4i", 0.3261, 0, 0.3516], ["Pt", "4h", 0, 0.2485, 0.5], ["Pt", "8j", 0.1642, 0.2493, 0.152], ["Zn", "2b", 0, 0.5, 0]], "relaxed_in": "r²SCAN", "starting_structure": "a calculated one from the Alexandria database"}, "values": {"plasma_frequency_eV": 5.29, "rms_fermi_velocity_1e5_m_per_s": 6.16, "resistivity_times_mean_free_path_1e-16_ohm_m2": 14.3, "lowest_plasma_frequency_eV": 4.92, "highest_plasma_frequency_eV": 5.48, "resistivity_times_mean_free_path_along_best_axis_1e-16_ohm_m2": 12.4, "resistivity_times_mean_free_path_along_worst_axis_1e-16_ohm_m2": 17.5, "spin_polarisation_of_current_percent": 75}, "ground_state": {"method": "r²SCAN", "program": "dft", "energy_above_hull_meV_per_atom": 12, "magnetic_order": "ferromagnetic"}, "notes_on_the_results": {"notes": ["The plasma frequency is 5.48 eV along b, 5.47 at 5° from the normal to the ab plane and 4.92 at 5° from a, with a root mean square of 5.29.", "The resistivity times λ is 12.4 × 10⁻¹⁶ Ω m² along b, 13.8 at 5° from the normal to the ab plane and 17.5 at 5° from a, with a harmonic mean of 14.3.", "The mean plasma frequency is 4.96 eV for the majority spin and 1.86 eV for the minority spin, which add in squares. In these sums the two spins have 0.13 and 0.27 states per eV and atom, with root-mean-square velocities of 10.2 and 2.63 × 10⁵ m/s. With one relaxation time, the current's spin polarisation is 75%, in favour of the majority spin.", "A check of the slopes at some points suggests that the interpolation makes the plasma frequency about 4% too low."]}, "run_times": {"this_property": ["r²SCAN single point with band energies, 85 runs (12 atoms, 576 k-points, spin-polarised): from 27 s (bands at 331 k-points) to 1.8 min (bands at 320 k-points) on 16 vCPUs, summing to 67 min.", "BoltzTraP2, band interpolation and Boltzmann transport, 4 runs (12 atoms): from 34 s (13 bands, 137 irreducible k-points) to 65 s (14 bands, 2,635 irreducible k-points) on 4 vCPUs (AMD EPYC), summing to 2.9 min.", "BoltzTraP2, band interpolation and Boltzmann transport, 2 runs (12 atoms, 14 bands): 2.5 min (7,247 irreducible k-points) and 11 min (14,906 irreducible k-points) on 32 vCPUs (AMD EPYC).", "Together these used 25 vCPU-hours."]}}